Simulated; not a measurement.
{"series": "A molecule breaks one of a surface atom's bonds (the proton's relay: none; the surface: Si(111), with one H on each top Si atom; the site: 1; the bond: to *Si (a back bond); the atom's end groups: Cl; the atom's bonds to the solid: 3)", "what_changes": "the etchant", "about": "These values are gathered from the members' own records, and the series may have further members that aren't given here. A pair of members is compared in the methods that have both. The methods disagree on it if two put it in opposite orders, each by more than any stated margin, and it's otherwise too close to tell if one is within that margin. Signs are counted likewise. A percentage is null where the mean size is within the margin. Agreement between methods doesn't show that they're right.", "quantities": [{"quantity": "the barrier from the lowest earlier minimum on the surface to the saddle, in eV", "methods_and_checks": [{"for": ["HF"], "about": "Plane-wave PAW DFT on slabs in VASP 6.6.1, with no zero-point terms. A learned potential proposed the structures, r²SCAN+rVV10 converged them, and any other method is a single point on those. Where 17 saddles from the same search were set against experiments, mostly for small molecules on silicon and metals, r²SCAN+rVV10's energy from the gas was off by 0.38 eV on average (70% of their mean size), and too low in 16. Against seven measured activation energies of eliminations from silanes, halodisilanes and germanes in the gas, r²SCAN+rVV10 with zero-point terms was off by 0.18 eV on average (8%), and missed our mark on the changes between like reactions (0.28 eV off, or about 100% of their mean size). On those molecules ωB97M-V (7%) and CCSD(T) (5%) met our marks. The highest step of one atom's removal didn't predict the measured activation energies of eight whole etches of Si and SiO₂, and missed our mark. Three of those, all by halogens or their atoms, had a stage for which no path to a stable product was found, and the other five were off by 0.8 eV on average (about 80%). These checks, and any counts of repeated searches, are from calculations in our DFT code, another code. The quickest 26 of 28 steps that were searched afresh in both codes had the same sort of outcome, though in one a search found only a part of the path. Their r²SCAN+rVV10 barriers and other energies differed by a mean 0.018 eV (under 2%), and by at most 0.05 eV but for two reaction energies (0.13 and 0.28 eV), whose searches probably found different products. The other 2 weren't compared. RPBE has no dispersion term, so can put a state that dispersion binds, as it does a large adsorbed molecule, far too high. The methods' agreement is therefore also counted without it."}, {"for": ["H₂O"], "about": "Plane-wave PAW DFT on slabs in VASP 6.6.1, with no zero-point terms. A learned potential proposed the structures, r²SCAN+rVV10 converged them, and any other method is a single point on those. Where 17 saddles from the same search were set against experiments, mostly for small molecules on silicon and metals, r²SCAN+rVV10's energy from the gas was off by 0.38 eV on average (70% of their mean size), and too low in 16. Against seven measured activation energies of eliminations from silanes, halodisilanes and germanes in the gas, r²SCAN+rVV10 with zero-point terms was off by 0.18 eV on average (8%), and missed our mark on the changes between like reactions (0.28 eV off, or about 100% of their mean size). On those molecules ωB97M-V (7%) and CCSD(T) (5%) met our marks. The highest step of one atom's removal didn't predict the measured activation energies of eight whole etches of Si and SiO₂, and missed our mark. Three of those, all by halogens or their atoms, had a stage for which no path to a stable product was found, and the other five were off by 0.8 eV on average (about 80%). These checks, and any counts of repeated searches, are from calculations in our DFT code, another code. The quickest 26 of 28 steps that were searched afresh in both codes had the same sort of outcome, though in one a search found only a part of the path. Their r²SCAN+rVV10 barriers and other energies differed by a mean 0.018 eV (under 2%), and by at most 0.05 eV but for two reaction energies (0.13 and 0.28 eV), whose searches probably found different products. The other 2 weren't compared. RPBE has no dispersion term, so can put a state that dispersion binds, as it does a large adsorbed molecule, far too high. The methods' agreement is therefore also counted without it. A value “on a cluster” is a hybrid's on the slab, corrected to the named method on a cluster that is cut from it, and so isn't independent of that hybrid's."}], "members": [{"member": "HF", "note": "Its own record lists a doubt.", "r²SCAN+rVV10": 1.98, "HSE06-D3(BJ)": 2.24, "rev-vdW-DF2": 1.89, "RPBE": 2.19}, {"member": "H₂O", "r²SCAN+rVV10": 1.97, "CCSD(T) on a cluster": 2.28, "HSE06-D3(BJ)": 2.13, "rev-vdW-DF2": 1.93, "RPBE": 2.31, "ωB97M-V on a cluster": 2.16}], "agreement": {"margin": 0.03, "all methods but RPBE and CCSD(T) on a cluster and ωB97M-V on a cluster": {"on_each_member's_sign": {"agree": 2, "disagree": 0}, "on_each_pair's_order": {"agree": 0, "disagree": 1}}, "all methods": {"on_each_member's_sign": {"agree": 2, "disagree": 0}, "on_each_pair's_order": {"agree": 0, "disagree": 1}}, "HSE06-D3(BJ) against r²SCAN+rVV10": {"on_each_member's_sign": {"agree": 2, "disagree": 0}, "on_each_pair's_order": {"agree": 0, "disagree": 0, "too_close_to_tell": 1}, "mean_difference": 0.21, "mean_absolute_difference_as_percent_of_the_mean_size": 10.6, "mean_absolute_difference_in_changes_between_members_as_percent_of_their_mean_size": null}, "rev-vdW-DF2 against r²SCAN+rVV10": {"on_each_member's_sign": {"agree": 2, "disagree": 0}, "on_each_pair's_order": {"agree": 0, "disagree": 0, "too_close_to_tell": 1}, "mean_difference": -0.065, "mean_absolute_difference_as_percent_of_the_mean_size": 3.3, "mean_absolute_difference_in_changes_between_members_as_percent_of_their_mean_size": null}, "RPBE against r²SCAN+rVV10": {"on_each_member's_sign": {"agree": 2, "disagree": 0}, "on_each_pair's_order": {"agree": 0, "disagree": 0, "too_close_to_tell": 1}, "mean_difference": 0.275, "mean_absolute_difference_as_percent_of_the_mean_size": 13.9, "mean_absolute_difference_in_changes_between_members_as_percent_of_their_mean_size": null}}}, {"quantity": "the largest rise on the whole way from the reactants to the products, any desorption included, in eV", "methods_and_checks": [{"for": ["HF"], "about": "Plane-wave PAW DFT on slabs in VASP 6.6.1, with no zero-point terms. A learned potential proposed the structures, r²SCAN+rVV10 converged them, and any other method is a single point on those. Where 17 saddles from the same search were set against experiments, mostly for small molecules on silicon and metals, r²SCAN+rVV10's energy from the gas was off by 0.38 eV on average (70% of their mean size), and too low in 16. Against seven measured activation energies of eliminations from silanes, halodisilanes and germanes in the gas, r²SCAN+rVV10 with zero-point terms was off by 0.18 eV on average (8%), and missed our mark on the changes between like reactions (0.28 eV off, or about 100% of their mean size). On those molecules ωB97M-V (7%) and CCSD(T) (5%) met our marks. The highest step of one atom's removal didn't predict the measured activation energies of eight whole etches of Si and SiO₂, and missed our mark. Three of those, all by halogens or their atoms, had a stage for which no path to a stable product was found, and the other five were off by 0.8 eV on average (about 80%). These checks, and any counts of repeated searches, are from calculations in our DFT code, another code. The quickest 26 of 28 steps that were searched afresh in both codes had the same sort of outcome, though in one a search found only a part of the path. Their r²SCAN+rVV10 barriers and other energies differed by a mean 0.018 eV (under 2%), and by at most 0.05 eV but for two reaction energies (0.13 and 0.28 eV), whose searches probably found different products. The other 2 weren't compared. RPBE has no dispersion term, so can put a state that dispersion binds, as it does a large adsorbed molecule, far too high. The methods' agreement is therefore also counted without it."}, {"for": ["H₂O"], "about": "Plane-wave PAW DFT on slabs in VASP 6.6.1, with no zero-point terms. A learned potential proposed the structures, r²SCAN+rVV10 converged them, and any other method is a single point on those. Where 17 saddles from the same search were set against experiments, mostly for small molecules on silicon and metals, r²SCAN+rVV10's energy from the gas was off by 0.38 eV on average (70% of their mean size), and too low in 16. Against seven measured activation energies of eliminations from silanes, halodisilanes and germanes in the gas, r²SCAN+rVV10 with zero-point terms was off by 0.18 eV on average (8%), and missed our mark on the changes between like reactions (0.28 eV off, or about 100% of their mean size). On those molecules ωB97M-V (7%) and CCSD(T) (5%) met our marks. The highest step of one atom's removal didn't predict the measured activation energies of eight whole etches of Si and SiO₂, and missed our mark. Three of those, all by halogens or their atoms, had a stage for which no path to a stable product was found, and the other five were off by 0.8 eV on average (about 80%). These checks, and any counts of repeated searches, are from calculations in our DFT code, another code. The quickest 26 of 28 steps that were searched afresh in both codes had the same sort of outcome, though in one a search found only a part of the path. Their r²SCAN+rVV10 barriers and other energies differed by a mean 0.018 eV (under 2%), and by at most 0.05 eV but for two reaction energies (0.13 and 0.28 eV), whose searches probably found different products. The other 2 weren't compared. RPBE has no dispersion term, so can put a state that dispersion binds, as it does a large adsorbed molecule, far too high. The methods' agreement is therefore also counted without it. A value “on a cluster” is a hybrid's on the slab, corrected to the named method on a cluster that is cut from it, and so isn't independent of that hybrid's."}], "members": [{"member": "HF", "note": "Its own record lists a doubt.", "r²SCAN+rVV10": 1.98, "HSE06-D3(BJ)": 2.24, "rev-vdW-DF2": 1.89, "RPBE": 2.19}, {"member": "H₂O", "r²SCAN+rVV10": 1.97, "CCSD(T) on a cluster": 2.28, "HSE06-D3(BJ)": 2.13, "rev-vdW-DF2": 1.93, "RPBE": 2.31, "ωB97M-V on a cluster": 2.16}], "agreement": {"margin": 0.03, "all methods but RPBE and CCSD(T) on a cluster and ωB97M-V on a cluster": {"on_each_member's_sign": {"agree": 2, "disagree": 0}, "on_each_pair's_order": {"agree": 0, "disagree": 1}}, "all methods": {"on_each_member's_sign": {"agree": 2, "disagree": 0}, "on_each_pair's_order": {"agree": 0, "disagree": 1}}, "HSE06-D3(BJ) against r²SCAN+rVV10": {"on_each_member's_sign": {"agree": 2, "disagree": 0}, "on_each_pair's_order": {"agree": 0, "disagree": 0, "too_close_to_tell": 1}, "mean_difference": 0.21, "mean_absolute_difference_as_percent_of_the_mean_size": 10.6, "mean_absolute_difference_in_changes_between_members_as_percent_of_their_mean_size": null}, "rev-vdW-DF2 against r²SCAN+rVV10": {"on_each_member's_sign": {"agree": 2, "disagree": 0}, "on_each_pair's_order": {"agree": 0, "disagree": 0, "too_close_to_tell": 1}, "mean_difference": -0.065, "mean_absolute_difference_as_percent_of_the_mean_size": 3.3, "mean_absolute_difference_in_changes_between_members_as_percent_of_their_mean_size": null}, "RPBE against r²SCAN+rVV10": {"on_each_member's_sign": {"agree": 2, "disagree": 0}, "on_each_pair's_order": {"agree": 0, "disagree": 0, "too_close_to_tell": 1}, "mean_difference": 0.275, "mean_absolute_difference_as_percent_of_the_mean_size": 13.9, "mean_absolute_difference_in_changes_between_members_as_percent_of_their_mean_size": null}}}, {"quantity": "the saddle's energy from the gas, in eV", "methods_and_checks": [{"for": ["HF"], "about": "Plane-wave PAW DFT on slabs in VASP 6.6.1, with no zero-point terms. A learned potential proposed the structures, r²SCAN+rVV10 converged them, and any other method is a single point on those. Where 17 saddles from the same search were set against experiments, mostly for small molecules on silicon and metals, r²SCAN+rVV10's energy from the gas was off by 0.38 eV on average (70% of their mean size), and too low in 16. Against seven measured activation energies of eliminations from silanes, halodisilanes and germanes in the gas, r²SCAN+rVV10 with zero-point terms was off by 0.18 eV on average (8%), and missed our mark on the changes between like reactions (0.28 eV off, or about 100% of their mean size). On those molecules ωB97M-V (7%) and CCSD(T) (5%) met our marks. The highest step of one atom's removal didn't predict the measured activation energies of eight whole etches of Si and SiO₂, and missed our mark. Three of those, all by halogens or their atoms, had a stage for which no path to a stable product was found, and the other five were off by 0.8 eV on average (about 80%). These checks, and any counts of repeated searches, are from calculations in our DFT code, another code. The quickest 26 of 28 steps that were searched afresh in both codes had the same sort of outcome, though in one a search found only a part of the path. Their r²SCAN+rVV10 barriers and other energies differed by a mean 0.018 eV (under 2%), and by at most 0.05 eV but for two reaction energies (0.13 and 0.28 eV), whose searches probably found different products. The other 2 weren't compared. RPBE has no dispersion term, so can put a state that dispersion binds, as it does a large adsorbed molecule, far too high. The methods' agreement is therefore also counted without it."}, {"for": ["H₂O"], "about": "Plane-wave PAW DFT on slabs in VASP 6.6.1, with no zero-point terms. A learned potential proposed the structures, r²SCAN+rVV10 converged them, and any other method is a single point on those. Where 17 saddles from the same search were set against experiments, mostly for small molecules on silicon and metals, r²SCAN+rVV10's energy from the gas was off by 0.38 eV on average (70% of their mean size), and too low in 16. Against seven measured activation energies of eliminations from silanes, halodisilanes and germanes in the gas, r²SCAN+rVV10 with zero-point terms was off by 0.18 eV on average (8%), and missed our mark on the changes between like reactions (0.28 eV off, or about 100% of their mean size). On those molecules ωB97M-V (7%) and CCSD(T) (5%) met our marks. The highest step of one atom's removal didn't predict the measured activation energies of eight whole etches of Si and SiO₂, and missed our mark. Three of those, all by halogens or their atoms, had a stage for which no path to a stable product was found, and the other five were off by 0.8 eV on average (about 80%). These checks, and any counts of repeated searches, are from calculations in our DFT code, another code. The quickest 26 of 28 steps that were searched afresh in both codes had the same sort of outcome, though in one a search found only a part of the path. Their r²SCAN+rVV10 barriers and other energies differed by a mean 0.018 eV (under 2%), and by at most 0.05 eV but for two reaction energies (0.13 and 0.28 eV), whose searches probably found different products. The other 2 weren't compared. RPBE has no dispersion term, so can put a state that dispersion binds, as it does a large adsorbed molecule, far too high. The methods' agreement is therefore also counted without it. A value “on a cluster” is a hybrid's on the slab, corrected to the named method on a cluster that is cut from it, and so isn't independent of that hybrid's."}], "members": [{"member": "HF", "note": "Its own record lists a doubt.", "r²SCAN+rVV10": 1.75, "HSE06-D3(BJ)": 2.02, "rev-vdW-DF2": 1.67, "RPBE": 2.13}, {"member": "H₂O", "r²SCAN+rVV10": 1.81, "CCSD(T) on a cluster": 2.14, "HSE06-D3(BJ)": 1.97, "rev-vdW-DF2": 1.78, "RPBE": 2.33, "ωB97M-V on a cluster": 2.01}], "agreement": {"margin": 0.03, "all methods but RPBE and CCSD(T) on a cluster and ωB97M-V on a cluster": {"on_each_member's_sign": {"agree": 2, "disagree": 0}, "on_each_pair's_order": {"agree": 0, "disagree": 1}}, "all methods": {"on_each_member's_sign": {"agree": 2, "disagree": 0}, "on_each_pair's_order": {"agree": 0, "disagree": 1}}, "HSE06-D3(BJ) against r²SCAN+rVV10": {"on_each_member's_sign": {"agree": 2, "disagree": 0}, "on_each_pair's_order": {"agree": 0, "disagree": 1}, "mean_difference": 0.215, "mean_absolute_difference_as_percent_of_the_mean_size": 12.1, "mean_absolute_difference_in_changes_between_members_as_percent_of_their_mean_size": 183.3}, "rev-vdW-DF2 against r²SCAN+rVV10": {"on_each_member's_sign": {"agree": 2, "disagree": 0}, "on_each_pair's_order": {"agree": 1, "disagree": 0}, "mean_difference": -0.055, "mean_absolute_difference_as_percent_of_the_mean_size": 3.1, "mean_absolute_difference_in_changes_between_members_as_percent_of_their_mean_size": 83.3}, "RPBE against r²SCAN+rVV10": {"on_each_member's_sign": {"agree": 2, "disagree": 0}, "on_each_pair's_order": {"agree": 1, "disagree": 0}, "mean_difference": 0.45, "mean_absolute_difference_as_percent_of_the_mean_size": 25.3, "mean_absolute_difference_in_changes_between_members_as_percent_of_their_mean_size": 233.3}}}, {"quantity": "the adsorption energy, in eV", "methods_and_checks": [{"for": ["HF"], "about": "Plane-wave PAW DFT on slabs in VASP 6.6.1, with no zero-point terms. A learned potential proposed the structures, r²SCAN+rVV10 converged them, and any other method is a single point on those. Where 17 saddles from the same search were set against experiments, mostly for small molecules on silicon and metals, r²SCAN+rVV10's energy from the gas was off by 0.38 eV on average (70% of their mean size), and too low in 16. Against seven measured activation energies of eliminations from silanes, halodisilanes and germanes in the gas, r²SCAN+rVV10 with zero-point terms was off by 0.18 eV on average (8%), and missed our mark on the changes between like reactions (0.28 eV off, or about 100% of their mean size). On those molecules ωB97M-V (7%) and CCSD(T) (5%) met our marks. The highest step of one atom's removal didn't predict the measured activation energies of eight whole etches of Si and SiO₂, and missed our mark. Three of those, all by halogens or their atoms, had a stage for which no path to a stable product was found, and the other five were off by 0.8 eV on average (about 80%). These checks, and any counts of repeated searches, are from calculations in our DFT code, another code. The quickest 26 of 28 steps that were searched afresh in both codes had the same sort of outcome, though in one a search found only a part of the path. Their r²SCAN+rVV10 barriers and other energies differed by a mean 0.018 eV (under 2%), and by at most 0.05 eV but for two reaction energies (0.13 and 0.28 eV), whose searches probably found different products. The other 2 weren't compared. RPBE has no dispersion term, so can put a state that dispersion binds, as it does a large adsorbed molecule, far too high. The methods' agreement is therefore also counted without it."}, {"for": ["H₂O"], "about": "Plane-wave PAW DFT on slabs in VASP 6.6.1, with no zero-point terms. A learned potential proposed the structures, r²SCAN+rVV10 converged them, and any other method is a single point on those. Where 17 saddles from the same search were set against experiments, mostly for small molecules on silicon and metals, r²SCAN+rVV10's energy from the gas was off by 0.38 eV on average (70% of their mean size), and too low in 16. Against seven measured activation energies of eliminations from silanes, halodisilanes and germanes in the gas, r²SCAN+rVV10 with zero-point terms was off by 0.18 eV on average (8%), and missed our mark on the changes between like reactions (0.28 eV off, or about 100% of their mean size). On those molecules ωB97M-V (7%) and CCSD(T) (5%) met our marks. The highest step of one atom's removal didn't predict the measured activation energies of eight whole etches of Si and SiO₂, and missed our mark. Three of those, all by halogens or their atoms, had a stage for which no path to a stable product was found, and the other five were off by 0.8 eV on average (about 80%). These checks, and any counts of repeated searches, are from calculations in our DFT code, another code. The quickest 26 of 28 steps that were searched afresh in both codes had the same sort of outcome, though in one a search found only a part of the path. Their r²SCAN+rVV10 barriers and other energies differed by a mean 0.018 eV (under 2%), and by at most 0.05 eV but for two reaction energies (0.13 and 0.28 eV), whose searches probably found different products. The other 2 weren't compared. RPBE has no dispersion term, so can put a state that dispersion binds, as it does a large adsorbed molecule, far too high. The methods' agreement is therefore also counted without it. A value “on a cluster” is a hybrid's on the slab, corrected to the named method on a cluster that is cut from it, and so isn't independent of that hybrid's."}], "members": [{"member": "HF", "note": "Its own record lists a doubt.", "r²SCAN+rVV10": -0.23, "HSE06-D3(BJ)": -0.21, "rev-vdW-DF2": -0.22, "RPBE": -0.06}, {"member": "H₂O", "r²SCAN+rVV10": -0.16, "CCSD(T) on a cluster": -0.14, "HSE06-D3(BJ)": -0.15, "rev-vdW-DF2": -0.15, "RPBE": 0.02, "ωB97M-V on a cluster": -0.15}], "agreement": {"margin": 0.03, "all methods but RPBE and CCSD(T) on a cluster and ωB97M-V on a cluster": {"on_each_member's_sign": {"agree": 2, "disagree": 0}, "on_each_pair's_order": {"agree": 1, "disagree": 0}}, "all methods": {"on_each_member's_sign": {"agree": 1, "disagree": 0, "too_close_to_tell": 1}, "on_each_pair's_order": {"agree": 1, "disagree": 0}}, "HSE06-D3(BJ) against r²SCAN+rVV10": {"on_each_member's_sign": {"agree": 2, "disagree": 0}, "on_each_pair's_order": {"agree": 1, "disagree": 0}, "mean_difference": 0.015, "mean_absolute_difference_as_percent_of_the_mean_size": 7.7, "mean_absolute_difference_in_changes_between_members_as_percent_of_their_mean_size": 14.3}, "rev-vdW-DF2 against r²SCAN+rVV10": {"on_each_member's_sign": {"agree": 2, "disagree": 0}, "on_each_pair's_order": {"agree": 1, "disagree": 0}, "mean_difference": 0.01, "mean_absolute_difference_as_percent_of_the_mean_size": 5.1, "mean_absolute_difference_in_changes_between_members_as_percent_of_their_mean_size": 0.0}, "RPBE against r²SCAN+rVV10": {"on_each_member's_sign": {"agree": 1, "disagree": 0, "too_close_to_tell": 1}, "on_each_pair's_order": {"agree": 1, "disagree": 0}, "mean_difference": 0.175, "mean_absolute_difference_as_percent_of_the_mean_size": 89.7, "mean_absolute_difference_in_changes_between_members_as_percent_of_their_mean_size": 14.3}}}, {"quantity": "the reaction energy, in eV", "methods_and_checks": [{"for": ["HF"], "about": "Plane-wave PAW DFT on slabs in VASP 6.6.1, with no zero-point terms. A learned potential proposed the structures, r²SCAN+rVV10 converged them, and any other method is a single point on those. Where 17 saddles from the same search were set against experiments, mostly for small molecules on silicon and metals, r²SCAN+rVV10's energy from the gas was off by 0.38 eV on average (70% of their mean size), and too low in 16. Against seven measured activation energies of eliminations from silanes, halodisilanes and germanes in the gas, r²SCAN+rVV10 with zero-point terms was off by 0.18 eV on average (8%), and missed our mark on the changes between like reactions (0.28 eV off, or about 100% of their mean size). On those molecules ωB97M-V (7%) and CCSD(T) (5%) met our marks. The highest step of one atom's removal didn't predict the measured activation energies of eight whole etches of Si and SiO₂, and missed our mark. Three of those, all by halogens or their atoms, had a stage for which no path to a stable product was found, and the other five were off by 0.8 eV on average (about 80%). These checks, and any counts of repeated searches, are from calculations in our DFT code, another code. The quickest 26 of 28 steps that were searched afresh in both codes had the same sort of outcome, though in one a search found only a part of the path. Their r²SCAN+rVV10 barriers and other energies differed by a mean 0.018 eV (under 2%), and by at most 0.05 eV but for two reaction energies (0.13 and 0.28 eV), whose searches probably found different products. The other 2 weren't compared. RPBE has no dispersion term, so can put a state that dispersion binds, as it does a large adsorbed molecule, far too high. The methods' agreement is therefore also counted without it."}, {"for": ["H₂O"], "about": "Plane-wave PAW DFT on slabs in VASP 6.6.1, with no zero-point terms. A learned potential proposed the structures, r²SCAN+rVV10 converged them, and any other method is a single point on those. Where 17 saddles from the same search were set against experiments, mostly for small molecules on silicon and metals, r²SCAN+rVV10's energy from the gas was off by 0.38 eV on average (70% of their mean size), and too low in 16. Against seven measured activation energies of eliminations from silanes, halodisilanes and germanes in the gas, r²SCAN+rVV10 with zero-point terms was off by 0.18 eV on average (8%), and missed our mark on the changes between like reactions (0.28 eV off, or about 100% of their mean size). On those molecules ωB97M-V (7%) and CCSD(T) (5%) met our marks. The highest step of one atom's removal didn't predict the measured activation energies of eight whole etches of Si and SiO₂, and missed our mark. Three of those, all by halogens or their atoms, had a stage for which no path to a stable product was found, and the other five were off by 0.8 eV on average (about 80%). These checks, and any counts of repeated searches, are from calculations in our DFT code, another code. The quickest 26 of 28 steps that were searched afresh in both codes had the same sort of outcome, though in one a search found only a part of the path. Their r²SCAN+rVV10 barriers and other energies differed by a mean 0.018 eV (under 2%), and by at most 0.05 eV but for two reaction energies (0.13 and 0.28 eV), whose searches probably found different products. The other 2 weren't compared. RPBE has no dispersion term, so can put a state that dispersion binds, as it does a large adsorbed molecule, far too high. The methods' agreement is therefore also counted without it. A value “on a cluster” is a hybrid's on the slab, corrected to the named method on a cluster that is cut from it, and so isn't independent of that hybrid's."}], "members": [{"member": "HF", "note": "Its own record lists a doubt. It's to the lowest product found. The path's own is -0.27 eV in r²SCAN+rVV10. ", "r²SCAN+rVV10": -0.34, "HSE06-D3(BJ)": -0.13, "rev-vdW-DF2": -0.24, "RPBE": 0.24}, {"member": "H₂O", "r²SCAN+rVV10": 0.06, "CCSD(T) on a cluster": 0.15, "HSE06-D3(BJ)": 0.22, "rev-vdW-DF2": 0.12, "RPBE": 0.68, "ωB97M-V on a cluster": 0.03}], "agreement": {"margin": 0.03, "all methods but RPBE and CCSD(T) on a cluster and ωB97M-V on a cluster": {"on_each_member's_sign": {"agree": 2, "disagree": 0}, "on_each_pair's_order": {"agree": 1, "disagree": 0}}, "all methods": {"on_each_member's_sign": {"agree": 0, "disagree": 1, "too_close_to_tell": 1}, "on_each_pair's_order": {"agree": 1, "disagree": 0}}, "HSE06-D3(BJ) against r²SCAN+rVV10": {"on_each_member's_sign": {"agree": 2, "disagree": 0}, "on_each_pair's_order": {"agree": 1, "disagree": 0}, "mean_difference": 0.185, "mean_absolute_difference_as_percent_of_the_mean_size": 92.5, "mean_absolute_difference_in_changes_between_members_as_percent_of_their_mean_size": 12.5}, "rev-vdW-DF2 against r²SCAN+rVV10": {"on_each_member's_sign": {"agree": 2, "disagree": 0}, "on_each_pair's_order": {"agree": 1, "disagree": 0}, "mean_difference": 0.08, "mean_absolute_difference_as_percent_of_the_mean_size": 40.0, "mean_absolute_difference_in_changes_between_members_as_percent_of_their_mean_size": 10.0}, "RPBE against r²SCAN+rVV10": {"on_each_member's_sign": {"agree": 1, "disagree": 1}, "on_each_pair's_order": {"agree": 1, "disagree": 0}, "mean_difference": 0.6, "mean_absolute_difference_as_percent_of_the_mean_size": 300.0, "mean_absolute_difference_in_changes_between_members_as_percent_of_their_mean_size": 10.0}}}]}